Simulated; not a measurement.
{"material": "amorphous SiO₂/largely crystalline HfO₂ with an oxide layer of 75% Ra and 25% Ta", "family": "dipole layers between amorphous silica and largely crystalline hafnia", "design": {"dopant": "Ra", "codopant": "Ta", "share": 25}, "added_cations_1e14_per_cm2": {"Ra": 5.44, "Ta": 1.81}, "method": "Learned potentials made this structure. NEP89 quenched the two films, and PET-MAD relaxed them, and then, with every mass set to 25 u, melted the middle of the stack at 5000 K, held it at 3200 K for 4.5 ps, cooled it to 1400 K in 9 ps and then to 100 K, and relaxed it. r²SCAN at 500 eV (PAW, Γ point, dipole correction) then relaxed it for up to 12 steps, towards 0.12 eV/Å. Atoms tagged 0 stayed where the potentials put them, and those tagged 2 moved as one body. The undoped stacks' and crystalline oxides' values were calculated beforehand in the DFT code, with the same PAW files. A threshold shift is the vacuum step of a blank, which is the same stack with a layer of HfO₂, less this stack's.", "check_against_measurements": "This method missed its check: for six elements, differences between mean shifts were 0.32 V off, where 0.25 was allowed and predicting no change gives 0.44. That supports a large change's direction, and not its size. The other quantities are unchecked. No measured shift was compared for Ra.", "limits": "There is no silicon channel, gate metal or fixed charge, and the layer was put at the interface by hand. The potentials have no explicit long-range electrostatics. PET-MAD's energies favour large dipoles more than r²SCAN's do, so it probably exaggerates differences between layers. The slab's free faces can set its gap. The melt's height is fixed by an assumed volume for each oxide, which the added thickness mostly repeats.", "note": "This is one small glass. Its step scatters from glass to glass by 0.6 to 1.2 V, depending on the layer, so only the mean of many is a prediction. A state's shares are as the DFT code divides it among the atoms, and another division would give other shares.", "zero_of_the_shifts": "The blank only adds HfO₂ to HfO₂, which should shift nothing, yet its vacuum step lies 0.26 ± 0.05 V from that of the stack with no layer, for an unknown cause. So the zero of these shifts is unsure by about that much, and those from the blank were mostly more negative than the measured ones.", "threshold_shift_of_all_cells_V": {"mean": -0.951, "standard_error": 0.089, "cells": 128, "mean_from_the_stack_with_no_layer": -0.686}, "r2SCAN": {"vacuum_step_hafnia_less_silica_eV": 0.588, "slab_gap_eV": 3.492, "highest_filled_state_shares": {"O": 0.94, "Si": 0.0, "Hf": 0.03, "Ra": 0.03, "Ta": 0.0}, "lowest_empty_state_shares": {"O": 0.67, "Si": 0.22, "Hf": 0.02, "Ra": 0.08, "Ta": 0.0}, "threshold_shift_V": -2.172, "largest_force_left_eV_per_angstrom": 0.148, "dopants": {"Ra": {"effective_coordination_number": 5.65, "oxygen_bond_angstrom": 2.789, "share_of_its_oxygens_on_Si": 0.41, "share_of_its_oxygens_on_Hf": 0.48}, "Ta": {"effective_coordination_number": 4.57, "oxygen_bond_angstrom": 1.917, "share_of_its_oxygens_on_Si": 0.2, "share_of_its_oxygens_on_Hf": 0.5}}, "Si_O_Si_bridges": 45, "oxygens_on_one_Si": 6, "O_O_bonds": 0}, "structure_from_the_learned_potentials": {"cell_angstrom": [10.5, 10.5, 30.0], "elements": "O O Si O O O O Si O O O Si O O O Si O Si Si O O O O O O O Si O Si Si O O O Si O O Si O Si O Si O O O O Si O O Si O Si O O O O Si O O Si O O Si Si O O Si Si O Si Si O O O Hf O Hf O Hf Hf Hf Hf Hf O O O O O Hf O O O O O O O Hf O Hf O Hf O Hf O O Hf O Hf O Hf O O O Hf O O O O Hf O O O O O Hf O Hf Hf O O O Hf O Hf O O O O Hf O Hf O O O O O O O O Ra Ra Ta Ra Ra O Ra Ta O O O O O Ra O", "tags": "0111011001111001111101001101100101010000011001100000110001111011000011011112221212222212111212112221222111221211112221221212112112111111222221211111111111111111111", "positions_angstrom": [[8.967, 6.445, 8.242], [2.207, 9.623, 12.304], [2.735, 2.915, 11.53], [5.154, 6.662, 9.86], [9.405, 0.626, 8.128], [7.857, 5.321, 12.224], [9.486, 5.049, 10.413], [9.169, 3.607, 6.373], [5.308, 5.463, 5.415], [4.479, 4.829, 14.842], [7.529, 1.252, 12.887], [7.837, 6.923, 11.909], [4.72, 0.074, 11.636], [7.286, 8.563, 8.006], [1.901, 3.538, 7.655], [1.813, 0.063, 11.031], [8.42, 0.25, 10.602], [2.059, 4.385, 9.021], [9.571, 10.368, 9.537], [2.708, 9.838, 9.863], [4.008, 9.13, 7.495], [3.63, 4.736, 9.174], [6.119, 5.39, 7.847], [0.86, 5.498, 8.916], [5.902, 1.291, 14.788], [3.908, 7.963, 11.644], [3.455, 10.267, 8.49], [8.804, 2.856, 11.407], [3.853, 9.399, 12.396], [6.698, 5.622, 6.295], [3.082, 10.198, 5.333], [0.364, 0.148, 10.421], [2.336, 0.606, 7.667], [7.849, 1.581, 11.33], [7.866, 4.524, 5.948], [2.025, 1.499, 11.704], [9.377, 0.523, 6.502], [7.292, 7.122, 5.94], [1.704, 3.716, 6.053], [3.676, 7.601, 5.2], [1.979, 0.696, 6.072], [4.148, 2.595, 10.844], [6.295, 7.371, 12.308], [3.804, 6.419, 7.379], [4.608, 0.813, 9.013], [4.57, 4.311, 13.345], [6.492, 1.828, 10.516], [8.884, 2.026, 6.049], [8.414, 7.812, 8.917], [9.402, 3.874, 7.958], [4.685, 5.792, 8.57], [0.396, 0.261, 5.924], [1.785, 3.739, 10.498], [3.098, 3.578, 12.971], [2.661, 4.949, 5.49], [9.754, 5.168, 8.863], [0.123, 4.007, 5.691], [10.372, 4.618, 12.862], [6.803, 2.298, 13.998], [4.565, 5.431, 12.147], [7.846, 7.357, 10.346], [7.172, 8.71, 6.372], [9.173, 4.378, 11.871], [5.904, 3.379, 13.164], [8.358, 9.813, 6.003], [4.127, 9.036, 5.878], [3.829, 6.07, 5.796], [2.122, 2.226, 5.496], [5.008, 6.806, 11.465], [4.995, 1.276, 10.517], [5.762, 9.239, 5.706], [9.661, 8.788, 9.212], [8.932, 7.253, 19.033], [7.223, 3.279, 19.475], [3.74, 1.722, 20.974], [3.74, 9.465, 23.266], [0.238, 5.584, 24.746], [1.987, 1.628, 24.369], [3.805, 8.281, 18.354], [7.235, 4.221, 23.276], [5.417, 5.921, 20.666], [1.988, 6.881, 24.374], [8.978, 5.631, 22.794], [7.24, 8.029, 24.8], [8.976, 0.38, 22.783], [0.238, 8.027, 24.796], [3.562, 9.685, 21.23], [0.238, 4.218, 23.271], [7.178, 9.7, 21.136], [2.231, 9.696, 19.184], [8.488, 9.962, 19.017], [5.491, 8.351, 22.985], [2.128, 7.191, 19.024], [1.987, 5.63, 22.79], [0.45, 6.906, 20.928], [1.946, 8.334, 20.738], [7.235, 2.776, 24.798], [7.237, 9.467, 23.266], [8.984, 3.105, 22.982], [9.028, 6.007, 20.604], [8.987, 8.351, 22.982], [0.237, 9.466, 23.267], [7.232, 0.334, 24.74], [0.37, 4.339, 20.987], [7.216, 8.364, 19.188], [7.122, 8.354, 17.11], [8.983, 1.63, 24.368], [5.486, 3.104, 22.984], [1.984, 0.718, 20.615], [5.489, 5.633, 22.792], [5.407, 1.911, 19.096], [7.152, 4.495, 21.118], [0.21, 3.167, 19.242], [2.117, 4.417, 18.876], [3.739, 0.331, 24.739], [1.989, 3.101, 22.979], [0.238, 2.774, 24.791], [8.854, 0.552, 20.612], [5.485, 0.381, 22.78], [3.738, 8.025, 24.796], [8.976, 4.485, 19.262], [1.988, 8.351, 22.982], [3.582, 6.948, 20.985], [5.489, 6.88, 24.379], [2.063, 1.999, 19.009], [3.781, 3.104, 19.512], [5.486, 1.627, 24.369], [7.152, 6.978, 20.776], [3.714, 4.388, 21.089], [0.23, 0.333, 24.739], [5.45, 0.459, 20.695], [0.41, 9.675, 21.125], [2.013, 5.557, 20.525], [5.329, 9.589, 19.217], [5.374, 7.074, 18.878], [0.131, 1.672, 20.647], [7.234, 5.584, 24.756], [8.986, 6.881, 24.378], [3.734, 2.773, 24.798], [3.738, 4.218, 23.273], [1.985, 0.378, 22.786], [1.374, 9.117, 15.412], [3.738, 5.583, 24.748], [3.899, 9.446, 16.726], [4.26, 9.225, 13.94], [3.415, 7.04, 16.674], [10.461, 3.265, 17.028], [8.909, 7.752, 12.748], [7.52, 9.348, 14.297], [0.95, 6.891, 12.058], [2.996, 8.356, 15.256], [6.021, 0.402, 17.054], [2.002, 4.871, 15.822], [8.816, 0.689, 16.246], [6.242, 5.771, 16.622], [8.801, 2.476, 16.626], [2.422, 6.915, 14.176], [8.954, 2.015, 18.756], [7.215, 3.254, 17.35], [7.237, 1.727, 20.797], [8.04, 2.986, 14.854], [10.457, 9.036, 17.626], [5.432, 4.459, 19.138]]}, "structure_after_r2SCAN": {"cell_angstrom": [10.5, 10.5, 30.0], "elements": "O O Si O O O O Si O O O Si O O O Si O Si Si O O O O O O O Si O Si Si O O O Si O O Si O Si O Si O O O O Si O O Si O Si O O O O Si O O Si O O Si Si O O Si Si O Si Si O O O Hf O Hf O Hf Hf Hf Hf Hf O O O O O Hf O O O O O O O Hf O Hf O Hf O Hf O O Hf O Hf O Hf O O O Hf O O O O Hf O O O O O Hf O Hf Hf O O O Hf O Hf O O O O Hf O Hf O O O O O O O O Ra Ra Ta Ra Ra O Ra Ta O O O O O Ra O", "tags": "0111011001111001111101001101100101010000011001100000110001111011000011011112221212222212111212112221222111221211112221221212112112111111222221211111111111111111111", "positions_angstrom": [[8.967, 6.445, 8.242], [1.97, 9.527, 12.223], [2.638, 2.844, 11.492], [5.074, 6.666, 9.868], [9.405, 0.626, 8.128], [7.741, 5.334, 12.144], [9.472, 5.04, 10.411], [9.169, 3.607, 6.373], [5.308, 5.463, 5.415], [4.201, 4.629, 14.848], [7.507, 1.228, 12.953], [7.707, 6.956, 11.91], [4.502, -0.019, 11.699], [7.286, 8.563, 8.006], [1.901, 3.538, 7.655], [1.749, 0.039, 10.982], [8.422, 0.245, 10.63], [2.048, 4.373, 9.022], [9.537, 10.382, 9.539], [2.675, 9.82, 9.831], [4.008, 9.13, 7.495], [3.619, 4.725, 9.159], [6.119, 5.39, 7.847], [0.86, 5.498, 8.916], [5.614, 1.07, 14.586], [3.739, 7.896, 11.669], [3.455, 10.267, 8.49], [8.665, 2.865, 11.357], [3.606, 9.3, 12.479], [6.698, 5.622, 6.295], [3.082, 10.198, 5.333], [0.373, 0.269, 10.274], [2.336, 0.606, 7.667], [7.789, 1.53, 11.402], [7.866, 4.524, 5.948], [1.959, 1.427, 11.749], [9.377, 0.523, 6.502], [7.292, 7.122, 5.94], [1.704, 3.716, 6.053], [3.676, 7.601, 5.2], [1.979, 0.696, 6.072], [4.046, 2.513, 10.815], [6.16, 7.39, 12.264], [3.804, 6.419, 7.379], [4.608, 0.813, 9.013], [4.391, 4.24, 13.334], [6.399, 1.67, 10.622], [8.884, 2.026, 6.049], [8.414, 7.812, 8.917], [9.402, 3.874, 7.958], [4.685, 5.792, 8.57], [0.396, 0.261, 5.924], [1.714, 3.641, 10.424], [2.914, 3.552, 12.908], [2.661, 4.949, 5.49], [9.754, 5.168, 8.863], [0.123, 4.007, 5.691], [10.21, 4.563, 12.905], [6.539, 2.179, 13.963], [4.489, 5.376, 12.148], [7.81, 7.375, 10.331], [7.172, 8.71, 6.372], [9.046, 4.371, 11.853], [5.672, 3.255, 13.084], [8.358, 9.813, 6.003], [4.127, 9.036, 5.878], [3.829, 6.07, 5.796], [2.122, 2.226, 5.496], [4.874, 6.772, 11.486], [4.895, 1.172, 10.588], [5.762, 9.239, 5.706], [9.652, 8.798, 9.212], [7.874, 7.04, 18.856], [6.281, 3.17, 19.439], [2.816, 1.711, 20.99], [2.784, 9.466, 23.236], [-0.717, 5.584, 24.716], [1.032, 1.629, 24.34], [2.902, 8.103, 18.357], [6.28, 4.222, 23.246], [4.532, 5.894, 20.623], [1.033, 6.881, 24.344], [8.023, 5.632, 22.765], [6.285, 8.029, 24.771], [8.02, 0.381, 22.753], [-0.718, 8.027, 24.767], [2.612, 9.672, 21.198], [-0.718, 4.218, 23.242], [6.224, 9.681, 21.087], [1.225, 9.65, 19.182], [7.791, 9.777, 19.08], [4.535, 8.351, 22.956], [1.15, 7.146, 18.955], [1.031, 5.631, 22.761], [-0.543, 6.901, 20.84], [0.965, 8.319, 20.689], [6.28, 2.776, 24.769], [6.282, 9.467, 23.237], [8.029, 3.105, 22.953], [8.059, 5.943, 20.531], [8.031, 8.351, 22.953], [-0.719, 9.466, 23.238], [6.277, 0.334, 24.711], [-0.58, 4.351, 20.978], [6.319, 8.378, 19.127], [6.202, 8.467, 17.066], [8.028, 1.631, 24.339], [4.53, 3.105, 22.955], [1.07, 0.693, 20.598], [4.534, 5.633, 22.763], [4.46, 1.852, 19.092], [6.22, 4.471, 21.073], [-0.666, 3.135, 19.251], [1.184, 4.358, 18.911], [2.784, 0.332, 24.71], [1.034, 3.102, 22.95], [-0.718, 2.775, 24.762], [8.001, 0.494, 20.577], [4.529, 0.382, 22.751], [2.783, 8.026, 24.767], [8.042, 4.37, 19.231], [1.032, 8.352, 22.952], [2.66, 6.969, 20.857], [4.534, 6.88, 24.349], [1.185, 1.942, 18.999], [2.859, 3.075, 19.539], [4.53, 1.627, 24.34], [6.245, 6.982, 20.774], [2.777, 4.407, 21.077], [-0.726, 0.334, 24.709], [4.522, 0.399, 20.637], [-0.548, 9.67, 21.128], [1.065, 5.544, 20.492], [4.39, 9.542, 19.142], [4.527, 6.999, 18.846], [-0.748, 1.673, 20.682], [6.279, 5.585, 24.727], [8.031, 6.882, 24.349], [2.779, 2.774, 24.769], [2.782, 4.218, 23.244], [1.029, 0.379, 22.757], [0.59, 8.405, 15.188], [2.782, 5.584, 24.718], [2.778, 9.308, 16.758], [3.788, 9.12, 14.059], [2.725, 6.8, 16.655], [9.669, 3.165, 17.092], [8.722, 7.76, 12.809], [7.057, 9.28, 14.51], [0.69, 6.986, 12.024], [2.363, 8.056, 15.233], [4.739, 0.472, 16.868], [1.384, 4.545, 15.319], [8.182, 0.517, 16.297], [5.629, 5.695, 16.773], [8.042, 2.276, 16.762], [2.28, 6.655, 13.964], [8.105, 1.892, 18.811], [6.339, 3.004, 17.334], [6.325, 1.656, 20.752], [7.573, 2.954, 14.953], [9.621, 8.762, 17.54], [4.529, 4.393, 19.12]]}, "run_times": ["melt and quench of 2 cells with the learned potential PET-MAD, 64 runs (163 atoms): 2,093 to 5,482 s each on 4 vCPUs (AMD EPYC, Intel Xeon).", "r²SCAN relaxation, 128 runs (163 atoms): 359 to 2,235 s each on 16 vCPUs (AMD EPYC, Intel Xeon).", "HSE06 single point, 4 runs (163 atoms): 521 to 1,198 s each on 16 vCPUs (AMD EPYC, Intel Xeon)."]}